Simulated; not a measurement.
{"conductor": "TaSi2 (C40)", "space_group": "P6_222 (180)", "shape": "a free-standing (10-10) film with both faces ending in Si that, as cut, lies 0.66 Å above the next layer, of Si", "atoms_in_the_bare_cut's_repeat": "Ta5Si12", "nominal_thickness_nm_at_r²SCAN's_lattice": 0.78, "series": ["The (10-10) films of TaSi2 (C40) with both faces ending in Si that, as cut, lies 0.66 Å above the next layer, of Si", "Conductors' bare films of about 0.7 nm in thickness"], "about": "The ballistic conductance counts the channels that are open along the current, with the atoms at rest. It's the most that this perfect periodic structure could pass, with ideal contacts, and isn't a resistivity: a real line conducts far less once it's longer than a mean free path, and roughness can scatter its surface's states most.", "method": "Plane-wave PAW DFT in VASP, in r²SCAN, PBEsol, RPBE and PBEsol+SOC, at 450 eV, with the datasets Si and Ta_pv, about 15 Å of vacuum and no dipole correction. The structure is r²SCAN's, and in PBEsol and RPBE it's scaled evenly to that method's own bulk volume, without being relaxed again. PBEsol+SOC adds spin–orbit coupling to PBEsol's converged potential, without further self-consistency. The self-consistent run, which gives the work function, has a Gaussian smearing of 0.06 eV, and k-points that span 60 Å or more. In its fixed potential we took the bands and their slopes at 70 k-points in r²SCAN. Our own script then continued each level linearly across its cell of that mesh, found the chemical potential at 300 K, and averaged the number of open channels over the electrons' energies. The bulk's values are calculated likewise, along the same direction. The nominal thickness is that of a layer that holds the conductor's atoms at the bulk's mean volume for an atom. The excess energy is at 0 K, over as much of the bulk crystal as its atoms make, with the rest as diamond Si. That is a lower bound, as the conductor may form a richer compound before it can stand beside that element. 1 fΩ m² is 10⁻¹⁵ Ω m², and one quantum is 77.5 µS.", "structure_found_by": "It's a flat cut through the crystal. It keeps r²SCAN's bulk lattice along its plane, in the shortest repeat. PBEsol relaxed all its atoms, both as cut and from a shaken start with no symmetry. The shaken one ended no lower, to within 6 meV, so r²SCAN then relaxed the other. Longer repeats and other packings weren't searched, so it needn't be the lowest form, and a real film might reconstruct or break up. r²SCAN's relaxation has 0.1 eV of smearing, and k-points that span 40 Å or more. With those it also tried a start with parallel moments and one with mixed signs. No moment of 0.1 μB stayed that lowers the cell by 3 meV, so the final runs start with no spin.", "tests": "Our sums gave free electrons' exact conductance within 1% in one, two and three dimensions, but they can miscount at a node or a small gap, usually upwards, unless the mesh there is very fine. Several metals' bulk conductances are within about 1% of those that a second code, our DFT code, gave by another method, and CoSi's and CuAl2's within 3%. A finer mesh moved most tested bulks' by at most about 1%. In seven films, of Cu, Ru, Mo, NiAl, MoP, CoSi and NbAs, a cutoff of 600 eV, 5 Å more vacuum, denser k-points or a finer mesh for the bands moved r²SCAN's conductance by at most 1.1%, its excess energy by 0.4% and its work function by 0.03 eV (0.7%). ", "lab_check": "The conductance hasn't been checked against measurements. The work functions missed our check, on 24 clean faces of ten elements, in films of 1.5 nm or more, against Derry, Kern and Worth's recommended values (as arXiv:1902.07811 quotes them). On average r²SCAN's were 0.28 eV (5.9%) off, PBEsol's 0.20 eV (4.2%) and RPBE's 0.41 eV (8.7%), mostly too low, where our mark was 5%. Their changes between faces were 38 to 43% off, against a mark of 35%, though about 89% had the right sign.", "results": {"r²SCAN": {"ballistic_conductance_along": {"[1-210]": {"in_quanta_of_2e2_over_h_per_nm_of_width": 2.61, "per_area_of_the_cross_section_per_fOhm_m2": 0.259, "the_bulk's_per_fOhm_m2": 0.373, "over_the_bulk's": 0.694, "quanta_with_the_chemical_potential_shifted_by_eV": {"-0.2": 4.08, "-0.1": 2.48, "+0.1": 2.99, "+0.2": 2.24}}, "[0001]": {"in_quanta_of_2e2_over_h_per_nm_of_width": 3.2, "per_area_of_the_cross_section_per_fOhm_m2": 0.317, "the_bulk's_per_fOhm_m2": 0.333, "over_the_bulk's": 0.949, "quanta_with_the_chemical_potential_shifted_by_eV": {"-0.2": 5.0, "-0.1": 3.61, "+0.1": 3.57, "+0.2": 3.27}}}, "density_of_states_at_the_chemical_potential_per_eV_and_atom_of_the_conductor": 0.377, "the_bulk's_density_of_states": 0.301, "work_function_eV": 4.5, "excess_energy_eV_per_atom": 0.476, "excess_energy_per_nominal_surface_J_m2": 2.07}, "PBEsol": {"lengths_scaled_by": 0.9975, "ballistic_conductance_along": {"[1-210]": {"in_quanta_of_2e2_over_h_per_nm_of_width": 2.93, "per_area_of_the_cross_section_per_fOhm_m2": 0.291, "the_bulk's_per_fOhm_m2": 0.374, "over_the_bulk's": 0.778, "quanta_with_the_chemical_potential_shifted_by_eV": {"-0.2": 4.35, "-0.1": 2.69, "+0.1": 2.87, "+0.2": 2.3}}, "[0001]": {"in_quanta_of_2e2_over_h_per_nm_of_width": 3.54, "per_area_of_the_cross_section_per_fOhm_m2": 0.352, "the_bulk's_per_fOhm_m2": 0.344, "over_the_bulk's": 1.02, "quanta_with_the_chemical_potential_shifted_by_eV": {"-0.2": 5.14, "-0.1": 3.82, "+0.1": 3.78, "+0.2": 3.21}}}, "density_of_states_at_the_chemical_potential_per_eV_and_atom_of_the_conductor": 0.43, "the_bulk's_density_of_states": 0.326, "work_function_eV": 4.48, "excess_energy_eV_per_atom": 0.484, "excess_energy_per_nominal_surface_J_m2": 2.11}, "RPBE": {"lengths_scaled_by": 1.0097, "ballistic_conductance_along": {"[1-210]": {"in_quanta_of_2e2_over_h_per_nm_of_width": 2.84, "per_area_of_the_cross_section_per_fOhm_m2": 0.278, "the_bulk's_per_fOhm_m2": 0.37, "over_the_bulk's": 0.754, "quanta_with_the_chemical_potential_shifted_by_eV": {"-0.2": 4.08, "-0.1": 2.85, "+0.1": 2.83, "+0.2": 2.11}}, "[0001]": {"in_quanta_of_2e2_over_h_per_nm_of_width": 3.46, "per_area_of_the_cross_section_per_fOhm_m2": 0.34, "the_bulk's_per_fOhm_m2": 0.333, "over_the_bulk's": 1.02, "quanta_with_the_chemical_potential_shifted_by_eV": {"-0.2": 5.44, "-0.1": 4.18, "+0.1": 3.56, "+0.2": 3.21}}}, "density_of_states_at_the_chemical_potential_per_eV_and_atom_of_the_conductor": 0.437, "the_bulk's_density_of_states": 0.338, "work_function_eV": 4.4, "excess_energy_eV_per_atom": 0.419, "excess_energy_per_nominal_surface_J_m2": 1.79}, "PBEsol+SOC": {"lengths_scaled_by": 0.9975, "ballistic_conductance_along": {"[1-210]": {"in_quanta_of_2e2_over_h_per_nm_of_width": 2.69, "per_area_of_the_cross_section_per_fOhm_m2": 0.267, "the_bulk's_per_fOhm_m2": 0.372, "over_the_bulk's": 0.719, "quanta_with_the_chemical_potential_shifted_by_eV": {"-0.2": 3.69, "-0.1": 2.84, "+0.1": 2.66, "+0.2": 2.37}}, "[0001]": {"in_quanta_of_2e2_over_h_per_nm_of_width": 3.51, "per_area_of_the_cross_section_per_fOhm_m2": 0.348, "the_bulk's_per_fOhm_m2": 0.337, "over_the_bulk's": 1.03, "quanta_with_the_chemical_potential_shifted_by_eV": {"-0.2": 4.41, "-0.1": 3.75, "+0.1": 3.72, "+0.2": 3.18}}}, "density_of_states_at_the_chemical_potential_per_eV_and_atom_of_the_conductor": 0.429, "the_bulk's_density_of_states": 0.339}}, "agreement_on_the_conductance_per_area": {"[1-210]": {"range_across_methods_as_percent_of_their_mean": 12, "it_is": "below the bulk's in every method"}, "[0001]": {"range_across_methods_as_percent_of_their_mean": 10, "it_is": "within 3% of the bulk's in at least one method"}}, "inside_the_film": {"about": "In r²SCAN. The shares of the conductance along [1-210] weigh each state by its projections on the atoms' spheres, which favour d orbitals.", "layers": 11, "spacings_of_the_top_layers_in_the_bulk_and_here_A": [[0.656, 0.452], [0.76, 0.726], [0.76, 0.709]], "percent_of_the_conductance_by_layer_from_the_top": [["Si2", 9.8], ["Si", 2.9], ["Ta2", 23.7], ["Si", 2.7], ["Si2", 2.4], ["Ta", 16.7], ["Si2", 2.4], ["Si", 2.7], ["Ta2", 23.7], ["Si", 2.9], ["Si2", 9.8]]}, "structure_in_r²SCAN": {"repeat_A": [[4.7827, 0.0, 0.0], [0.0, 6.5561, 0.0]], "currents'_directions": {"[1-210]": [1.0, 0.0, 0.0], "[0001]": [0.0, 1.0, 0.0]}, "atoms_A": [["Si", 3.732, 3.039, 7.759], ["Si", 1.05, 5.703, 7.759], ["Si", 2.391, 7.649, 8.211], ["Ta", 1.247, 3.314, 8.937], ["Ta", 3.536, 5.428, 8.937], ["Si", 4.783, 7.649, 9.646], ["Si", 5.913, 5.478, 10.365], ["Si", 3.652, 3.264, 10.365], ["Ta", 2.391, 7.649, 11.0], ["Si", 5.913, 3.264, 11.635], ["Si", 3.652, 5.478, 11.635], ["Si", 4.783, 7.649, 12.354], ["Ta", 3.536, 3.314, 13.063], ["Ta", 1.247, 5.428, 13.063], ["Si", 2.391, 7.649, 13.789], ["Si", 3.732, 5.703, 14.241], ["Si", 1.05, 3.039, 14.241]]}, "run_times": ["r²SCAN relaxation of a bulk crystal, in VASP, 4 runs (2 to 9 atoms): 14 to 241 s each on 16 vCPUs (AMD EPYC, Intel Xeon).", "r²SCAN bands of a bulk crystal, in VASP (9 atoms): 383 s on 32 vCPUs (Intel Xeon).", "PBEsol relaxation of a bulk crystal, in VASP, 4 runs (2 to 9 atoms): 5 to 92 s each on 16 vCPUs (AMD EPYC, Intel Xeon).", "PBEsol bands of a bulk crystal, in VASP (9 atoms): 187 s on 32 vCPUs (AMD EPYC).", "RPBE relaxation of a bulk crystal, in VASP, 4 runs (2 to 9 atoms): 10 to 143 s each on 16 vCPUs (AMD EPYC, Intel Xeon).", "RPBE bands of a bulk crystal, in VASP (9 atoms): 181 s on 32 vCPUs (AMD EPYC).", "PBEsol bands with spin–orbit coupling of a bulk crystal, in VASP (9 atoms): 596 s on 32 vCPUs (AMD EPYC).", "PBEsol relaxation of a film, in VASP, 2 runs (17 atoms): 472 to 1,033 s each on 16 vCPUs (AMD EPYC, Intel Xeon).", "r²SCAN relaxation of a film, in VASP (17 atoms): 1,047 s on 16 vCPUs (Intel Xeon).", "r²SCAN single point of a film, in VASP, 2 runs (17 atoms): 864 to 1,112 s each on 16 vCPUs (AMD EPYC, Intel Xeon).", "r²SCAN bands of a film, in VASP (17 atoms): 2,140 s on 16 vCPUs (AMD EPYC).", "r²SCAN single point of a bulk crystal, in VASP, 2 runs (2 to 9 atoms): 27 to 400 s each on 16 vCPUs (AMD EPYC, Intel Xeon).", "PBEsol bands of a film, in VASP (17 atoms): 786 s on 16 vCPUs (AMD EPYC).", "PBEsol single point of a bulk crystal, in VASP, 2 runs (2 to 9 atoms): 9 to 136 s each on 16 vCPUs (Intel Xeon).", "RPBE bands of a film, in VASP (17 atoms): 739 s on 32 vCPUs (AMD EPYC).", "RPBE single point of a bulk crystal, in VASP, 2 runs (2 to 9 atoms): 9 to 171 s each on 16 vCPUs (AMD EPYC).", "PBEsol bands with spin–orbit coupling of a film, in VASP (17 atoms): 2,901 s on 16 vCPUs (AMD EPYC)."]}